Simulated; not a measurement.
{"series": "Core levels after adsorption of the compounds MCl3 on Ru(0001), with a quarter layer of O in hcp hollows (2×2)", "what_changes": "the central atom M", "about": "These values are gathered from the members' own records, and the series may have further members that aren't given here. A pair of members is compared in the methods that have both. The methods disagree on it if two put it in opposite orders, each by more than any stated margin, and it's otherwise too close to tell if one is within that margin. Signs are counted likewise. A percentage is null where the mean size is within the margin. Agreement between methods doesn't show that they're right.", "quantities": [{"quantity": "shift of the named atom's line from the free molecule's, in eV", "methods_and_checks": ["Plane-wave PAW DFT in VASP 6.6.1, as the difference of total energies with and without a core hole, corrected on a surface for the hole's periodic images. Each functional takes the same structure, which r²SCAN+rVV10 in our DFT code relaxed, mostly from a learned potential's proposal. Each element's binding energies are tied to one measured line, so the functionals' agreement on their size shows little, and it's their changes between members that test them. The runs have a frozen core, and on our test molecules r²SCAN's 2p shifts of Al, Si, P and S were on average 6 to 7% larger than all-electron PySCF's, by up to 0.6 eV, and some metals' were off by as large a share or more. A small shift whose initial- and final-state parts nearly cancel can be off by a larger one. A member with unlike atoms of an element gives the sort that its note names. Unless the quantity names an element, that atom can be of another element from one member to the next, as the one that binds comes first. Outside metals each face has its own zero, its vacuum level, so a change of binding energy between faces includes that of their potentials, and spectra wouldn't show it as it stands. Members can differ in their site and coverage, and their own records have the known errors."], "members": [{"member": "BCl3", "note": "1s of B in BCl3, bonded to 3 Cl, and to Ru of the surface; counted from free BCl3's B bonded to 3 Cl; its sort is unchecked against measurements", "r²SCAN": -3.86, "RPBE": -3.74, "PBEsol": -3.5}, {"member": "AlCl3", "note": "2p3/2 of Al in AlCl3, bonded to 3 Cl, and to O of the surface; counted from free AlCl3's Al bonded to 3 Cl; its sort is unchecked against measurements", "r²SCAN": -3.01, "RPBE": -3.03, "PBEsol": -2.94}, {"member": "PCl3", "note": "2p3/2 of P in PCl3, bonded to 3 Cl, and to Ru of the surface; counted from free PCl3's P bonded to 3 Cl; its sort is unchecked against measurements", "r²SCAN": -2.52, "RPBE": -2.62, "PBEsol": -2.42}, {"member": "InCl3", "note": "3d5/2 of In in InCl3, bonded to 3 Cl, and to 3 Ru of the surface; counted from free InCl3's In bonded to 3 Cl; its own record has a doubt; its sort is unchecked against measurements", "r²SCAN": -3.85, "RPBE": -3.86, "PBEsol": -3.71}], "agreement": {"margin": 0.1, "all methods": {"on_each_member's_sign": {"agree": 4, "disagree": 0}, "on_each_pair's_order": {"agree": 5, "disagree": 0, "too_close_to_tell": 1}}, "RPBE against r²SCAN": {"on_each_member's_sign": {"agree": 4, "disagree": 0}, "on_each_pair's_order": {"agree": 5, "disagree": 0, "too_close_to_tell": 1}, "mean_difference": -0.0025, "mean_absolute_difference_as_percent_of_the_mean_size": 1.9, "mean_absolute_difference_in_changes_between_members_as_percent_of_their_mean_size": 13.8}, "PBEsol against r²SCAN": {"on_each_member's_sign": {"agree": 4, "disagree": 0}, "on_each_pair's_order": {"agree": 5, "disagree": 0, "too_close_to_tell": 1}, "mean_difference": 0.167, "mean_absolute_difference_as_percent_of_the_mean_size": 5.1, "mean_absolute_difference_in_changes_between_members_as_percent_of_their_mean_size": 18.7}}}, {"quantity": "Cl 2p3/2 binding energy from the Fermi level, in eV", "methods_and_checks": ["Plane-wave PAW DFT in VASP 6.6.1, as the difference of total energies with and without a core hole, corrected on a surface for the hole's periodic images. Each functional takes the same structure, which r²SCAN+rVV10 in our DFT code relaxed, mostly from a learned potential's proposal. Each element's binding energies are tied to one measured line, so the functionals' agreement on their size shows little, and it's their changes between members that test them. The runs have a frozen core, and on our test molecules r²SCAN's 2p shifts of Al, Si, P and S were on average 6 to 7% larger than all-electron PySCF's, by up to 0.6 eV, and some metals' were off by as large a share or more. A small shift whose initial- and final-state parts nearly cancel can be off by a larger one. A member with unlike atoms of an element gives the sort that its note names. Unless the quantity names an element, that atom can be of another element from one member to the next, as the one that binds comes first. Outside metals each face has its own zero, its vacuum level, so a change of binding energy between faces includes that of their potentials, and spectra wouldn't show it as it stands. Members can differ in their site and coverage, and their own records have the known errors."], "members": [{"member": "BCl3", "note": "2p3/2 of Cl in BCl3, bonded to B, and to 2 Ru of the surface; its sort is unchecked against measurements", "r²SCAN": 199.04, "RPBE": 199.1, "PBEsol": 199.14}, {"member": "AlCl3", "note": "2p3/2 of Cl in AlCl3, bonded to Al, and to Ru of the surface; its sort is unchecked against measurements", "r²SCAN": 198.78, "RPBE": 198.82, "PBEsol": 198.8}, {"member": "PCl3", "note": "2p3/2 of Cl in PCl3, bonded to P; its sort is unchecked against measurements", "r²SCAN": 199.06, "RPBE": 199.03, "PBEsol": 199.01}, {"member": "GaCl3", "note": "2p3/2 of Cl in GaCl3, bonded to Ga, and to Ru of the surface; its sort is unchecked against measurements", "r²SCAN": 198.78, "RPBE": 198.81, "PBEsol": 198.8}, {"member": "InCl3", "note": "2p3/2 of Cl in InCl3, bonded to In, and to Ru of the surface; its own record has a doubt; its sort is unchecked against measurements", "r²SCAN": 197.5, "RPBE": 197.59, "PBEsol": 197.62}], "agreement": {"margin": 0.1, "all methods": {"on_each_member's_sign": {"agree": 5, "disagree": 0}, "on_each_pair's_order": {"agree": 8, "disagree": 0, "too_close_to_tell": 2}}, "RPBE against r²SCAN": {"on_each_member's_sign": {"agree": 5, "disagree": 0}, "on_each_pair's_order": {"agree": 8, "disagree": 0, "too_close_to_tell": 2}, "mean_difference": 0.038, "mean_absolute_difference_as_percent_of_the_mean_size": 0.0, "mean_absolute_difference_in_changes_between_members_as_percent_of_their_mean_size": 8.0}, "PBEsol against r²SCAN": {"on_each_member's_sign": {"agree": 5, "disagree": 0}, "on_each_pair's_order": {"agree": 8, "disagree": 0, "too_close_to_tell": 2}, "mean_difference": 0.042, "mean_absolute_difference_as_percent_of_the_mean_size": 0.0, "mean_absolute_difference_in_changes_between_members_as_percent_of_their_mean_size": 12.4}}}, {"quantity": "shift from the substrate's own line, of a surface atom that the species has changed, in eV", "methods_and_checks": ["Plane-wave PAW DFT in VASP 6.6.1, as the difference of total energies with and without a core hole, corrected on a surface for the hole's periodic images. Each functional takes the same structure, which r²SCAN+rVV10 in our DFT code relaxed, mostly from a learned potential's proposal. Each element's binding energies are tied to one measured line, so the functionals' agreement on their size shows little, and it's their changes between members that test them. The runs have a frozen core, and on our test molecules r²SCAN's 2p shifts of Al, Si, P and S were on average 6 to 7% larger than all-electron PySCF's, by up to 0.6 eV, and some metals' were off by as large a share or more. A small shift whose initial- and final-state parts nearly cancel can be off by a larger one. A member with unlike atoms of an element gives the sort that its note names. Unless the quantity names an element, that atom can be of another element from one member to the next, as the one that binds comes first. Outside metals each face has its own zero, its vacuum level, so a change of binding energy between faces includes that of their potentials, and spectra wouldn't show it as it stands. Members can differ in their site and coverage, and their own records have the known errors."], "members": [{"member": "BCl3", "note": "3d5/2 of surface Ru bonded to O and 9 Ru, and to B of the species; its sort is unchecked against measurements", "r²SCAN": -0.07, "RPBE": -0.07, "PBEsol": -0.08}, {"member": "AlCl3", "note": "3d5/2 of surface Ru bonded to 9 Ru, and to Cl of the species; its sort is unchecked against measurements", "r²SCAN": -0.34, "RPBE": -0.31, "PBEsol": -0.28}, {"member": "PCl3", "note": "3d5/2 of surface Ru bonded to 9 Ru, and to P of the species; its sort is unchecked against measurements", "r²SCAN": -0.39, "RPBE": -0.37, "PBEsol": -0.38}, {"member": "GaCl3", "note": "3d5/2 of surface Ru bonded to 9 Ru, and to Cl of the species; its sort is unchecked against measurements", "r²SCAN": -0.34, "RPBE": -0.31, "PBEsol": -0.28}, {"member": "InCl3", "note": "3d5/2 of surface Ru bonded to 9 Ru, and to Cl of the species; its own record has a doubt; its sort is unchecked against measurements", "r²SCAN": -0.3, "RPBE": -0.27, "PBEsol": -0.24}], "agreement": {"margin": 0.1, "all methods": {"on_each_member's_sign": {"agree": 4, "disagree": 0, "too_close_to_tell": 1}, "on_each_pair's_order": {"agree": 4, "disagree": 0, "too_close_to_tell": 6}}, "RPBE against r²SCAN": {"on_each_member's_sign": {"agree": 4, "disagree": 0, "too_close_to_tell": 1}, "on_each_pair's_order": {"agree": 4, "disagree": 0, "too_close_to_tell": 6}, "mean_difference": 0.022, "mean_absolute_difference_as_percent_of_the_mean_size": 7.6, "mean_absolute_difference_in_changes_between_members_as_percent_of_their_mean_size": 10.3}, "PBEsol against r²SCAN": {"on_each_member's_sign": {"agree": 4, "disagree": 0, "too_close_to_tell": 1}, "on_each_pair's_order": {"agree": 4, "disagree": 0, "too_close_to_tell": 6}, "mean_difference": 0.036, "mean_absolute_difference_as_percent_of_the_mean_size": 13.9, "mean_absolute_difference_in_changes_between_members_as_percent_of_their_mean_size": 27.9}}}]}